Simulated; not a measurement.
{"formula": "Ti2BrCl3", "space_group": "Pmn2_1", "property": "a calculation that gave no result", "of": {"calculation": "magnetocrystalline anisotropy", "settings": {"functional": "r2SCAN", "self-consistent": false}}, "method": {"name": "magnetocrystalline anisotropy, for the crystal as relaxed in r²SCAN+U+rVV10 (U = 1.4 eV on Ti)", "program": "dft"}, "notes": ["The remaining notes are on the crystal's structure and ground state.", "In our tests on five chlorides and bromides, the gap in r²SCAN with a U was up to 1.5 eV too narrow.", "r²SCAN+U+rVV10 can choose the wrong magnetic order, or give one to a crystal that really has none."], "caution": "The crystal's structure or ground state is in some doubt; see the notes after the results.", "structure": {"cell": {"a": 3.768, "b": 6.473, "c": 11.919}, "sites": [["Ti", "2a", 0, -0.0852, -0.0009], ["Ti", "2a", 0, 0.5805, 0.5], ["Br", "2a", 0, 0.2531, 0.8666], ["Cl", "2a", 0, 0.2478, 0.3832], ["Cl", "2a", 0, 0.5802, 0.1153], ["Cl", "2a", 0, 0.9176, 0.6138]], "relaxed_in": "r²SCAN+U+rVV10 (U = 1.4 eV on Ti)", "starting_structure": "a calculated one from the Open Quantum Materials Database"}, "ground_state": {"method": "r²SCAN+U+rVV10", "program": "dft", "energy_above_hull_meV_per_atom": 4, "magnetic_order": "ferrimagnetic"}, "notes_on_the_results": {"notes": ["The anisotropy is not settled, since the spins' response to spin–orbit coupling comes out unstable. An unstable response may be the method's fault, or the calculated collinear order may be no minimum.", "The remaining notes are on the crystal's structure and ground state.", "The crystal's relaxation moved far from the starting structure.", "Its opposed Ti moments are equal, as in an antiferromagnet, and it counts as ferrimagnetic only because no symmetry relates their sites."]}, "run_times": {"this_calculation": ["r²SCAN single point with force-theorem magnetic anisotropy, stopped by an error, 3 runs (12 atoms, 30 k-points, spin-polarised): 18 to 59 s each on 16 vCPUs, summing to 98 s."]}}